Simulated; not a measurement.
{"series": "Ions by the loss of Br from GeMeBrₙ, in the gas", "what_changes": "the number of Br ligands, n", "about": "These values are gathered from the members' own records, and the series may have further members that aren't given here. A pair of members is compared in the methods that have both. The methods disagree on it if two put it in opposite orders, each by more than any stated margin, and it's otherwise too close to tell if one is within that margin. Signs are counted likewise. A percentage is null where the mean size is within the margin. Agreement between methods doesn't show that they're right.", "quantities": [{"quantity": "the threshold at 0 K of dissociative attachment, with the electron on what is lost, in eV", "methods_and_checks": ["A threshold is the least energy that an electron has to bring for the parts at rest, with no barrier or resonance calculated, and a negative one means that the step gives out energy. Single points in PySCF, in a triple-zeta basis with diffuse functions (quadruple zeta for CCSD(T)), on ωB97X-D3(BJ) structures, with a shared spin–orbit shift and, unless the value is vertical, zero-point energy. A member may never have been made. Each ion has the lowest form that any start reached. Other isomers weren't searched for, and may lie lower. Thresholds of attachment aren't checked against measurements."], "members": [{"member": "e⁻ + GeMeBr → GeMe + Br⁻", "ωB97M-V": 0.27, "PBE0-D3(BJ)": 0.34, "r²SCAN-D4": 0.32, "B2GP-PLYP-D3(BJ)": 0.34, "CCSD(T)": 0.27}, {"member": "e⁻ + GeMeBr2 → GeMeBr + Br⁻", "ωB97M-V": -1.29, "PBE0-D3(BJ)": -1.06, "r²SCAN-D4": -1.02, "B2GP-PLYP-D3(BJ)": -1.15, "CCSD(T)": -1.27}, {"member": "e⁻ + GeMeBr3 → GeMeBr2 + Br⁻", "ωB97M-V": 0.03, "PBE0-D3(BJ)": 0.06, "r²SCAN-D4": -0.03, "B2GP-PLYP-D3(BJ)": 0.12, "CCSD(T)": 0.11}], "agreement": {"margin": 0.05, "all methods": {"on_each_member's_sign": {"agree": 2, "disagree": 0, "too_close_to_tell": 1}, "on_each_pair's_order": {"agree": 3, "disagree": 0}}, "PBE0-D3(BJ) against ωB97M-V": {"on_each_member's_sign": {"agree": 2, "disagree": 0, "too_close_to_tell": 1}, "on_each_pair's_order": {"agree": 3, "disagree": 0}, "mean_difference": 0.11, "mean_absolute_difference_as_percent_of_the_mean_size": 20.8, "mean_absolute_difference_in_changes_between_members_as_percent_of_their_mean_size": 12.8}, "r²SCAN-D4 against ωB97M-V": {"on_each_member's_sign": {"agree": 2, "disagree": 0, "too_close_to_tell": 1}, "on_each_pair's_order": {"agree": 3, "disagree": 0}, "mean_difference": 0.0867, "mean_absolute_difference_as_percent_of_the_mean_size": 23.9, "mean_absolute_difference_in_changes_between_members_as_percent_of_their_mean_size": 21.2}, "B2GP-PLYP-D3(BJ) against ωB97M-V": {"on_each_member's_sign": {"agree": 2, "disagree": 0, "too_close_to_tell": 1}, "on_each_pair's_order": {"agree": 3, "disagree": 0}, "mean_difference": 0.1, "mean_absolute_difference_as_percent_of_the_mean_size": 18.9, "mean_absolute_difference_in_changes_between_members_as_percent_of_their_mean_size": 4.5}, "CCSD(T) against ωB97M-V": {"on_each_member's_sign": {"agree": 2, "disagree": 0, "too_close_to_tell": 1}, "on_each_pair's_order": {"agree": 3, "disagree": 0}, "mean_difference": 0.0333, "mean_absolute_difference_as_percent_of_the_mean_size": 6.3, "mean_absolute_difference_in_changes_between_members_as_percent_of_their_mean_size": 5.1}}}, {"quantity": "the threshold at 0 K of dissociative ionisation, in eV", "methods_and_checks": ["A threshold is the least energy that an electron has to bring for the parts at rest, with no barrier or resonance calculated, and a negative one means that the step gives out energy. Single points in PySCF, in a triple-zeta basis with diffuse functions (quadruple zeta for CCSD(T)), on ωB97X-D3(BJ) structures, with a shared spin–orbit shift and, unless the value is vertical, zero-point energy. A member may never have been made. Each ion has the lowest form that any start reached. Other isomers weren't searched for, and may lie lower. The check that follows covers only the members that are marked as within it. On 16 measured thresholds of dissociative ionisation (of halomethanes, three hydrides and three carbonyls), ωB97M-V is off by a mean of 0.25 eV (2.1%), which passes the limit of 3% that was set beforehand, as do its trends."], "members": [{"member": "e⁻ + GeMeBr → GeMe⁺ + Br + 2 e⁻", "ωB97M-V": 10.4, "PBE0-D3(BJ)": 10.62, "r²SCAN-D4": 10.76, "B2GP-PLYP-D3(BJ)": 10.53, "CCSD(T)": 10.54}, {"member": "e⁻ + GeMeBr2 → GeMeBr⁺ + Br + 2 e⁻", "ωB97M-V": 10.6, "PBE0-D3(BJ)": 10.74, "r²SCAN-D4": 10.81, "B2GP-PLYP-D3(BJ)": 10.69, "CCSD(T)": 10.71}, {"member": "e⁻ + GeMeBr3 → GeMeBr2⁺ + Br + 2 e⁻", "ωB97M-V": 10.74, "PBE0-D3(BJ)": 10.81, "r²SCAN-D4": 10.85, "B2GP-PLYP-D3(BJ)": 10.79, "CCSD(T)": 10.82}], "agreement": {"margin": 0.05, "all methods": {"on_each_member's_sign": {"agree": 3, "disagree": 0}, "on_each_pair's_order": {"agree": 1, "disagree": 0, "too_close_to_tell": 2}}, "PBE0-D3(BJ) against ωB97M-V": {"on_each_member's_sign": {"agree": 3, "disagree": 0}, "on_each_pair's_order": {"agree": 3, "disagree": 0}, "mean_difference": 0.143, "mean_absolute_difference_as_percent_of_the_mean_size": 1.4, "mean_absolute_difference_in_changes_between_members_as_percent_of_their_mean_size": 44.1}, "r²SCAN-D4 against ωB97M-V": {"on_each_member's_sign": {"agree": 3, "disagree": 0}, "on_each_pair's_order": {"agree": 1, "disagree": 0, "too_close_to_tell": 2}, "mean_difference": 0.227, "mean_absolute_difference_as_percent_of_the_mean_size": 2.1, "mean_absolute_difference_in_changes_between_members_as_percent_of_their_mean_size": 73.5}, "B2GP-PLYP-D3(BJ) against ωB97M-V": {"on_each_member's_sign": {"agree": 3, "disagree": 0}, "on_each_pair's_order": {"agree": 3, "disagree": 0}, "mean_difference": 0.09, "mean_absolute_difference_as_percent_of_the_mean_size": 0.9, "mean_absolute_difference_in_changes_between_members_as_percent_of_their_mean_size": 23.5}, "CCSD(T) against ωB97M-V": {"on_each_member's_sign": {"agree": 3, "disagree": 0}, "on_each_pair's_order": {"agree": 3, "disagree": 0}, "mean_difference": 0.11, "mean_absolute_difference_as_percent_of_the_mean_size": 1.0, "mean_absolute_difference_in_changes_between_members_as_percent_of_their_mean_size": 17.6}}}, {"quantity": "the threshold at 0 K of dissociative attachment, with the electron on what remains, in eV", "methods_and_checks": ["A threshold is the least energy that an electron has to bring for the parts at rest, with no barrier or resonance calculated, and a negative one means that the step gives out energy. Single points in PySCF, in a triple-zeta basis with diffuse functions (quadruple zeta for CCSD(T)), on ωB97X-D3(BJ) structures, with a shared spin–orbit shift and, unless the value is vertical, zero-point energy. A member may never have been made. Each ion has the lowest form that any start reached. Other isomers weren't searched for, and may lie lower. Thresholds of attachment aren't checked against measurements."], "members": [{"member": "e⁻ + GeMeBr → GeMe⁻ + Br", "ωB97M-V": 2.79, "PBE0-D3(BJ)": 2.75, "r²SCAN-D4": 2.68, "B2GP-PLYP-D3(BJ)": 2.83, "CCSD(T)": 2.7}, {"member": "e⁻ + GeMeBr2 → GeMeBr⁻ + Br", "ωB97M-V": 0.85, "PBE0-D3(BJ)": 1.04, "r²SCAN-D4": 1.08, "B2GP-PLYP-D3(BJ)": 0.99, "CCSD(T)": 0.85}, {"member": "e⁻ + GeMeBr3 → GeMeBr2⁻ + Br", "ωB97M-V": 0.25, "PBE0-D3(BJ)": 0.45, "r²SCAN-D4": 0.45, "B2GP-PLYP-D3(BJ)": 0.42, "CCSD(T)": 0.34}], "agreement": {"margin": 0.05, "all methods": {"on_each_member's_sign": {"agree": 3, "disagree": 0}, "on_each_pair's_order": {"agree": 3, "disagree": 0}}, "PBE0-D3(BJ) against ωB97M-V": {"on_each_member's_sign": {"agree": 3, "disagree": 0}, "on_each_pair's_order": {"agree": 3, "disagree": 0}, "mean_difference": 0.117, "mean_absolute_difference_as_percent_of_the_mean_size": 11.1, "mean_absolute_difference_in_changes_between_members_as_percent_of_their_mean_size": 9.4}, "r²SCAN-D4 against ωB97M-V": {"on_each_member's_sign": {"agree": 3, "disagree": 0}, "on_each_pair's_order": {"agree": 3, "disagree": 0}, "mean_difference": 0.107, "mean_absolute_difference_as_percent_of_the_mean_size": 13.9, "mean_absolute_difference_in_changes_between_members_as_percent_of_their_mean_size": 13.4}, "B2GP-PLYP-D3(BJ) against ωB97M-V": {"on_each_member's_sign": {"agree": 3, "disagree": 0}, "on_each_pair's_order": {"agree": 3, "disagree": 0}, "mean_difference": 0.117, "mean_absolute_difference_as_percent_of_the_mean_size": 9.0, "mean_absolute_difference_in_changes_between_members_as_percent_of_their_mean_size": 5.1}, "CCSD(T) against ωB97M-V": {"on_each_member's_sign": {"agree": 3, "disagree": 0}, "on_each_pair's_order": {"agree": 3, "disagree": 0}, "mean_difference": 0.0, "mean_absolute_difference_as_percent_of_the_mean_size": 4.6, "mean_absolute_difference_in_changes_between_members_as_percent_of_their_mean_size": 7.1}}}]}